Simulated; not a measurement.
{"formula": "TiPd3Al", "space_group": "Cmcm", "property": "relaxed structure and formation energy", "method": {"name": "r²SCAN", "program": "dft", "known_error": "On alloys and other crystals with few anions or none in our tests, it missed measured formation enthalpies by 0.05 eV per atom and volumes by 1.5% on average. Its competing phases and elements may have used one too. Put on one zero, their energies agreed within 0.13 meV per atom in nine of ten, but about one magnetic run in fifty ended in another state."}, "notes": ["A learned potential took the relaxation's first steps, and DFT finished it. No distortion of lower symmetry was looked for, except any that an order of spins or orbitals brings, so the crystal may be unstable against one.", "The hull is built from a list of measured and predicted phases of these elements, in the same method. Most of those were relaxed by a learned potential and then loosely by DFT, which in a few left the potential's cell as it was.", "In our tests the cohesive energies of 22 transition metals missed by 0.4 eV per atom on average, and a compound carries its elements' errors in proportion.", "The states at the Fermi level are averaged over about 0.1 eV.", "A label such as Pd1 counts that element's sites, in the structure's order.", "The formation energy is relative to ω-Ti (lower in r²SCAN than its usual form), fcc Pd (ferromagnetic in r²SCAN, unlike the real metal; the moments lower that metal by about 10 meV per Pd atom) and fcc Al."], "structure": {"cell": {"a": 4.479, "b": 14.829, "c": 4.47}, "sites": [["Ti", "4c", 0, 0.1447, 0.25], ["Pd", "4c", 0, 0.5588, 0.25], ["Pd", "4c", 0, 0.7497, 0.25], ["Pd", "4c", 0, 0.9424, 0.25], ["Al", "4c", 0, 0.3555, 0.25]], "relaxed_in": "r²SCAN", "before_relaxation": {"source": "a calculated one from the Alexandria database", "space_group": "C2/c", "cell": {"a": 4.526, "b": 14.882, "c": 4.521, "beta": 93.42}, "sites": [["Ti", "4e", 0, 0.1449, 0.25], ["Pd", "4e", 0, 0.5589, 0.25], ["Pd", "4e", 0, 0.7497, 0.25], ["Pd", "4e", 0, 0.9422, 0.25], ["Al", "4e", 0, 0.3548, 0.25]]}}, "values": {"formation_energy_eV_per_atom": -0.764, "energy_above_hull_meV_per_atom": 0, "cohesive_energy_eV_per_atom": 4.88, "band_gap_eV": 0.0, "states_at_fermi_level_per_eV_per_atom": 0.54, "unenhanced_sommerfeld_coefficient_mJ_per_K2_per_mol_of_atoms": 1.28, "density_g_per_cm3": 8.82, "volume_Å3_per_atom": 14.84, "magnetic_order": "none", "dimensions_of_bonding": 3, "is_polar": false, "nearest_neighbours_Å": {"Pd–Al": 2.57, "Ti–Pd": 2.58}, "neighbours": {"Ti": "9 Pd (4 at 2.58, 4 at 2.73 and 1 at 3.00 Å) and 5 Al (1 at 3.13 and 4 at 3.16 Å)", "Pd1": "3 Al (2 at 2.57 and 1 at 3.01 Å), 2 Ti at 2.58 Å and 5 Pd at 2.83 Å", "Pd2": "4 Al at 2.73 Å, 4 Ti at 2.73 Å and 6 Pd (1 at 2.83, 1 at 2.86 and 4 at 3.16 Å)", "Pd3": "3 Ti (2 at 2.58 and 1 at 3.00 Å), 2 Al at 2.58 Å and 5 Pd (2 at 2.81, 2 at 2.83 and 1 at 2.86 Å)", "Al": "9 Pd at 2.57 to 3.01 Å and 5 Ti (1 at 3.13 and 4 at 3.16 Å)"}, "lowest_mixture_of_other_formulas": [{"formula": "TiPd2", "space_group": "Immm", "share_of_atoms": 0.6, "formation_energy_eV_per_atom": -0.649, "structure_is_from": "the Materials Project"}, {"formula": "PdAl", "space_group": "P2_13", "share_of_atoms": 0.4, "formation_energy_eV_per_atom": -0.926, "structure_is_from": "the Materials Project"}], "energy_above_that_mixture_meV_per_atom": -3}, "notes_on_the_results": {"notes": ["The crystal's relaxation began in space group C2/c with 10 atoms in the primitive cell, and ended within 0.03 Å of the higher symmetry of space group Cmcm.", "No other structure of this formula was found to lie lower.", "No lower state came from starting with parallel or opposed spins."]}, "run_times": {"relaxation_and_ground_state": ["The learned potential PET-MAD, first guess at the structure, which DFT may not use (10 atoms): 14 s on 4 vCPUs (AMD EPYC).", "r²SCAN single point, 4 runs (10 atoms): from 11 s (240 k-points, light settings) to 18 s (60 k-points, spin-polarised) on 4 vCPUs (AMD EPYC), summing to 57 s.", "r²SCAN single point, 8 runs (spin-polarised, light settings): from 9 s (10 atoms, 224 k-points) to 24 s (20 atoms, 120 k-points) on 16 vCPUs, summing to 2.1 min.", "r²SCAN relaxation, 3 runs (10 atoms): from 14 s (280 k-points, 4 steps) to 20 s (576 k-points, 4 steps) on 16 vCPUs (AMD EPYC), summing to 53 s.", "r²SCAN single point with band energies (10 atoms, 336 k-points, bands at 436 k-points): 26 s on 16 vCPUs (AMD EPYC).", "Together these used 60 vCPU-minutes."]}}